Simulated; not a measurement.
{"formula": "Cs3Sb2Cl9", "space_group": "P-3m1", "property": "orbital make-up of the electronic states", "method": {"name": "r²SCAN+rVV10, with Löwdin's projections of the states", "program": "our DFT code", "known_error": "In our tests on 61 crystals, our DFT code and VASP agreed within 0.05 eV on a centre and 1 point on a share nine times in ten, but another choice of orbitals often changes a share by 10 to 60% of itself, and typically moves a centre by 0.1 eV, or by 0.3 for an early metal's d and 0.7 for a metal's p."}, "notes": ["Our DFT code projects the states on free atoms' orbitals, made orthogonal by Löwdin's method, and our own script averages over energy, so counts and shares are approximate.", "A shell's centre is the mean energy of the middle 80% of its filled states, over all its element's atoms, and its marks are the means around their 10% and 90% points. Its count includes its share of the bonds, so a formally empty shell has one too.", "Energies are from the valence-band top, and states are counted down to −17 eV. A shell may have gaps between its marks, so its centre is a mean and needn't be a level. Weight in a distant band can pull a mark far out, and the centre too.", "The shares of the highest filled and the lowest empty state are means over any states that are degenerate with them. Those within 0.3 eV can differ, since a flatter band nearby can outweigh that state.", "The rest of the states lies in shells that aren't named, such as most elements' outer s, or in no orbital, as between the atoms. Most metals' empty p shells aren't projected on, so their neighbours' counts and shares take in part of that weight.", "The empty d shell of Cs isn't projected on, so the other atoms' shares take in part of that weight.", "These states are calculated without spin–orbit coupling, which would split Cs 5p and Sb 5p.", "The remaining notes are on the crystal's structure and ground state.", "The gap of a halide in r²SCAN+rVV10 is typically 25 to 35% too narrow, by our tests.", "With spin–orbit coupling a gap in r²SCAN+rVV10 is usually too narrow, so it needn't be nearer the real one than the gap without."], "values": {"filled_shells": {"Cs 5p": {"electrons_per_atom": 6.0, "centre_eV": -7.76, "lower_mark_eV": -7.9, "upper_mark_eV": -7.7}, "Sb 5s": {"electrons_per_atom": 1.9, "centre_eV": -7.76, "lower_mark_eV": -13.3, "upper_mark_eV": -0.7}, "Sb 5p": {"electrons_per_atom": 2.0, "centre_eV": null, "lower_mark_eV": null, "upper_mark_eV": -3.2}, "Cl 3p": {"electrons_per_atom": 5.5, "centre_eV": -2.99, "lower_mark_eV": -4.9, "upper_mark_eV": -2.1}}, "shares_within_0.3_eV_of_the_valence_band_top_percent": {"Cl 3p": 68, "Sb 5s": 28, "Sb 5p": 1, "the rest": 2}, "shares_within_0.3_eV_of_the_conduction_band_bottom_percent": {"Sb 5p": 65, "Cl 3p": 22, "Sb 5s": 1, "the rest": 12}, "shares_of_the_highest_filled_state_percent": {"Cl 3p": 69, "Sb 5s": 30, "the rest": 1}, "shares_of_the_lowest_empty_state_percent": {"Sb 5p": 67, "Cl 3p": 20, "the rest": 12}}, "structure": {"cell": {"a": 7.497, "c": 9.232}, "sites": [["Cs", "1a", 0, 0, 0], ["Cs", "2d", "1/3", "2/3", 0.3311], ["Sb", "2d", "1/3", "2/3", 0.8094], ["Cl", "3e", 0.5, 0, 0], ["Cl", "6i", 0.1714, 0.8286, 0.6611]], "relaxed_in": "r²SCAN+rVV10", "starting_structure": "a measured one from the Crystallography Open Database"}, "ground_state": {"method": "r²SCAN+rVV10", "program": "our DFT code", "energy_above_hull_meV_per_atom": 0, "magnetic_order": "none"}, "notes_on_the_results": {"notes": ["Part of Sb 5p lies far down, among the s bands, which pull its lower mark down to −15.4 eV, and can pull its centre too, which comes out at −6.13 eV, so neither is given as a value.", "The highest energy at which Cs 5p holds most of the states is −7.65 eV, and the next band begins 2.25 eV above that.", "The remaining notes are on the crystal's structure and ground state.", "The crystal's relaxation began in space group P321 with 14 atoms in the primitive cell, and ended within 0.03 Å of the higher symmetry of space group P-3m1."]}, "run_times": {"this_property": ["Our DFT code, r²SCAN+rVV10 single point with density of states (14 atoms, 48 k-points, 486-point k-mesh for the density of states): 30 s on 16 vCPUs (AMD EPYC)."]}}